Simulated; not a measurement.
{"formula": "Sr2Cu(BO3)2", "space_group": "P2_1/c", "property": "lattice thermal conductivity", "of": {"temperature_K": 300}, "method": {"name": "the phonons' Boltzmann equation with three-phonon, four-phonon and isotope scattering but none by spins, and wave-like tunnelling between branches, on forces from r²SCAN", "program": "The DFT code, phono3py 4.13 and FourPhonon 1.3, with our own scripts for the force constants", "known_error": "In our test of r²SCAN near 300 K on 44 crystals that are bonded in three dimensions, it lay typically 13% above single crystals' measured values and 50% above polycrystals', and one in ten was off by a factor of 2. None of those was a metal or a magnet, or held hydrogen."}, "notes": ["The conductivity is a mean over directions, for the perfect lattice as it is at 0 K, whether or not that survives to this temperature.", "The force constants were fitted to the forces in 70 randomly displaced supercells, with Born charges found by perturbation theory with PBEsol+U, on the crystal as relaxed in that, with a U of 7 eV on Cu.", "The forces are those of the ferromagnetic state that was calculated, at 0 K. Heat that the spins carry is left out, and so is their scattering of phonons. That scattering would lower the lattice's part, above all where the spins are disordered. In our test at 300 K, MnF₂, MnO and MnTe, and NiO and Fe₂O₃ with a U, came out at 0.7 to 1.4 times their measured conductivities, but Cr₂O₃ at 3.4 times.", "The strongest bonds set the cubic forces' share, which says little of a loosely held atom.", "The carriers' medians are weighted by the heat that each mode carries, and that of the free path needn't be the product of the other two. These medians follow whichever modes still carry the heat, so more scattering can raise them.", "Branches are counted from the lowest at each wavevector.", "The phonons' mesh has 315 wavevectors, and a listed mode's share of the heat is that of all its equivalent wavevectors together. The modes nearest Γ also stand for the longer waves that the mesh misses, so their shares, and those of the lowest frequencies, depend on the mesh.", "Tunnelling between branches is in the conductivity, and is left out of the shares of the heat and of the medians.", "The grains' walls are taken to scatter every phonon. The values by axis within one grain have the bulk crystal's tunnelling.", "An element's sites are numbered in the order in which the structure lists them.", "The heat capacity and the diffusivity too are the vibrations' alone.", "Wavevectors q are in the reciprocal axes of the conventional cell.", "The remaining notes are on the crystal's structure and ground state.", "r²SCAN can choose the wrong magnetic order, or give one to a crystal that really has none."], "caution": "The crystal's structure or ground state is in some doubt; see the notes after the results.", "structure": {"cell": {"a": 5.727, "b": 8.822, "c": 6.011, "beta": 116.65}, "sites": [["Sr", "4e", 0.3287, 0.1047, 0.6614], ["Cu", "2a", 0, 0, 0], ["B", "4e", 0.1971, 0.7481, 0.3396], ["O", "4e", 0.0353, 0.1864, 0.1853], ["O", "4e", 0.2058, 0.5941, 0.8186], ["O", "4e", 0.4116, 0.6632, 0.3846]], "relaxed_in": "r²SCAN", "starting_structure": "a measured one from the Crystallography Open Database"}, "values": {"conductivity_W_per_m_K": 3.5, "conductivity_by_axis_W_per_m_K": {"a": 2.7, "b": 3.6, "c": 3.8}, "principal_conductivities_W_per_m_K": [2.7, 3.6, 4.3], "isotopically_pure_conductivity_W_per_m_K": 3.6, "conductivity_in_100_nm_grains_W_per_m_K": 2.6, "conductivity_by_axis_within_one_100_nm_grain_W_per_m_K": {"a": 2.0, "b": 2.8, "c": 2.7}, "frequency_below_which_heat_is_carried_in_100_nm_grains_cm-1": {"50%": 64, "90%": 164}, "percent_of_heat_by_the_lowest_three_branches_in_100_nm_grains": 64, "lattice_thermal_diffusivity_mm2_per_s": 1.5, "isochoric_heat_capacity_MJ_per_m3_K": 2.3, "heat_carriers": {"median_free_path_nm": 28, "median_speed_km_per_s": 2.6, "median_lifetime_ps": 9.2, "percent_of_heat_capacity_that_carries_half_the_heat": 0.8}, "frequency_below_which_heat_is_carried_cm-1": {"50%": 52, "90%": 142}, "percent_of_heat_by_frequency_cm-1": {"0 to 20": 3, "20 to 40": 32, "40 to 60": 22, "60 to 80": 17, "80 to 100": 8, "100 to 120": 6, "120 to 140": 3, "140 to 160": 3, "160 to 180": 2, "180 to 200": 1, "over 200": 5}, "percent_of_heat_by_branch": {"1": 25, "2": 29, "3": 20, "4": 6, "5": 3, "6": 1, "7 to 66": 16}, "modes_that_carry_the_most_heat": [{"branch": 3, "at": "q = (1/9, 0, 0)", "equivalent_wavevectors": 2, "frequency_cm-1": 37, "speed_km_per_s": 5.1, "lifetime_ps": 29, "percent_of_heat": 3.8}, {"branch": 2, "at": "q = (0, 1/5, 0)", "equivalent_wavevectors": 2, "frequency_cm-1": 27, "speed_km_per_s": 3.4, "lifetime_ps": 53, "percent_of_heat": 3.5}, {"branch": 2, "at": "q = (0, 0, 1/7)", "equivalent_wavevectors": 2, "frequency_cm-1": 30, "speed_km_per_s": 3.4, "lifetime_ps": 42, "percent_of_heat": 2.8}, {"branch": 1, "at": "q = (0, 0, 1/7)", "equivalent_wavevectors": 2, "frequency_cm-1": 21, "speed_km_per_s": 2.4, "lifetime_ps": 85, "percent_of_heat": 2.8}, {"branch": 3, "at": "q = (1/9, 0, −1/7)", "equivalent_wavevectors": 2, "frequency_cm-1": 39, "speed_km_per_s": 4.7, "lifetime_ps": 20, "percent_of_heat": 2.5}, {"branch": 2, "at": "q = (1/9, 1/5, 0)", "equivalent_wavevectors": 4, "frequency_cm-1": 33, "speed_km_per_s": 3.2, "lifetime_ps": 24, "percent_of_heat": 2.2}, {"branch": 1, "at": "q = (1/9, 0, 0)", "equivalent_wavevectors": 2, "frequency_cm-1": 20, "speed_km_per_s": 2.9, "lifetime_ps": 46, "percent_of_heat": 2.0}, {"branch": 3, "at": "q = (0, 0, 1/7)", "equivalent_wavevectors": 2, "frequency_cm-1": 52, "speed_km_per_s": 5.7, "lifetime_ps": 11, "percent_of_heat": 1.9}], "heat_capacity_weighted_anharmonic_linewidth_percent_of_frequency": 2.3, "cubic_forces_at_classical_thermal_displacements_percent_of_harmonic": 15, "four_phonon_percent_of_heat_carrying_phonons_scattering": 11, "tunnelling_percent_of_conductivity": 9}, "ground_state": {"method": "r²SCAN", "program": "dft", "energy_above_hull_meV_per_atom": 0, "magnetic_order": "ferromagnetic", "kind_of_order_is_decided_in_this_method": false}, "notes_on_the_results": {"notes": ["The direction of the lowest principal value lies 8° from a.", "The conductivity would be 12% higher without four-phonon scattering, and unchanged in the relaxation-time approximation.", "Our own correction for the longest sound waves, which phono3py's mesh samples poorly, gives 15% of the conductivity.", "Tunnelling isn't calculated again for the mean values without four-phonon scattering, with one isotope of each element and in grains, but is held at 0.31 W/(m K).", "By the fitted force constants, the lowest optical mode at Γ is 77 cm⁻¹, moving the atoms mostly along a, with 46% of its kinetic energy on Sr and 45% on O (20% on O1 and 19% on O3); and the lowest mode of the waves that double the cell, at q = (0, 1/2, 0), is 41 cm⁻¹, moving the atoms mostly along a, with 51% of its kinetic energy on Sr, 31% on O (12% on O1 and 12% on O3) and 11% on Cu.", "A separate calculation of its harmonic spectrum, by frozen waves, found no imaginary mode at its own wavevectors.", "The remaining notes are on the crystal's structure and ground state.", "The magnetic order is undecided, since the lowest states are too close to rank with confidence.", "The gap depends on the order: in r²SCAN and on the same k-points, another state, with opposed spins and no net moment, has a gap that is 0.13 eV wider.", "Without a U, the gap in r²SCAN of a compound with moments on an open d shell can be several times too narrow."]}, "run_times": {"this_property": ["Drawing of randomly displaced supercells: 2 s on 4 vCPUs (Intel Xeon).", "r²SCAN single point, 74 runs (spin-polarised): from 21 s (66 atoms, 2×2×2 k-mesh) to 88 s (110 atoms, 12 k-points) on 16 vCPUs (AMD EPYC), summing to 48 min.", "PBEsol+U single point, 4 runs (22 atoms, spin-polarised): from 11 s (24 k-points, light settings) to 15 s (40 k-points) on 4 vCPUs (AMD EPYC), summing to 52 s.", "PBEsol+U single point (22 atoms, 144 k-points, spin-polarised): 15 s on 16 vCPUs (AMD EPYC).", "PBEsol+U search for the lowest filling of the orbitals, 2 runs (22 atoms, 12 k-points, spin-polarised, light settings): 9 to 42 s each on 4 vCPUs (AMD EPYC).", "PBEsol+U relaxation (22 atoms, 40 k-points, spin-polarised, 6 steps): 17 s on 16 vCPUs (AMD EPYC).", "PBEsol+U single point with band energies, 3 runs (22 atoms, 144 k-points, spin-polarised): from 16 s (bands at 20 k-points) to 28 s (bands at 94 k-points) on 16 vCPUs (AMD EPYC), summing to 61 s.", "PBEsol+U DFPT permittivity and Born charges with their ground state (22 atoms, 60 k-points, 240-point k-mesh for the field's response in a reduced basis, spin-polarised): 3.9 min on 16 vCPUs (AMD EPYC).", "phono3py and FourPhonon, phonon Boltzmann transport with three-phonon scattering and randomly sampled four-phonon processes, after a fit of force constants to given forces (22 atoms, 315 three-phonon q-points): 7.8 min on 16 vCPUs (AMD EPYC).", "Together these used 16 vCPU-hours."]}}